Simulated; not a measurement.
{"formula": "Ca2Zn15Ga2", "space_group": "R-3m", "property": "dilute substitutional solute", "of": {"solute": "La"}, "method": {"name": "r²SCAN supercell, relaxed in a fixed cell and corrected for its strain", "program": "dft", "known_error": "In pure non-magnetic metals, plain r²SCAN missed 22 measured heats of solution by 0.13 eV on average and up to 0.5, 32 changes of volume by 0.6 Å³ and up to 3.8, with transition metals' the worst, and 18 bindings with a vacancy by 0.07 eV and up to 0.2, and all three heats at saturation were 0.3 to 0.7 eV too high; no compound was checked."}, "notes": ["One atom of La took the place of one of Ca or Ga or Zn in a supercell of 76 atoms that repeats every 11.3 Å, and the atoms were relaxed in the fixed cell. Each of five unlike sites was calculated.", "An element's sites are numbered in the order in which the structure lists them."], "structure": {"cell": {"a": 9.006, "c": 12.978}, "sites": [["Ca", "6c", 0, 0, 0.3365], ["Zn", "9d", 0.5, 0, 0.5], ["Zn", "18f", 0.3039, 0, 0], ["Zn", "18h", 0.1626, 0.8374, 0.4902], ["Ga", "6c", 0, 0, 0.0983]], "relaxed_in": "r²SCAN", "starting_structure": "a calculated one from the Alexandria database"}, "values": {"replaces": "Ca", "heat_of_solution_from_its_element_eV": -2.15, "chemical_potential_of_the_replaced_atom_for_that_heat_from_its_element_eV": -1.33, "heat_of_solution_at_saturation_eV": 0.09, "change_of_volume_Å3_per_solute_atom": 4.8}, "ground_state": {"method": "r²SCAN", "program": "dft", "energy_above_hull_meV_per_atom": 38, "magnetic_order": "none"}, "notes_on_the_results": {"notes": ["Its heat of solution on Ca is −2.15 eV, counted from double hcp La (space group P6_3/mmc), so dissolving it gives off heat. By these energies the host lies above a mixture of other phases, and so can't grow in equilibrium. The conditions that those would set stand in for its growth, with a chemical potential, counted from the element at 0 K, of −1.33 eV for Ca. The heat would be 0.80 eV on Ga, 1.76 eV on Zn2, 1.78 eV on Zn3 and 2.00 eV on Zn1. At saturation the heat on Ca is 0.09 eV, with chemical potentials, counted from the elements at 0 K, of −2.24 eV for La and −1.33 eV for Ca, in equilibrium with solid CaZn₂Ga₂ from Alexandria and solid LaZn₂Ga₂ from Alexandria. That heat depends on how stable solid CaZn₂Ga₂ and solid LaZn₂Ga₂ really are, for which only a predicted structure was used. The higher the heat at saturation, the less dissolves. The host lies 38 meV per atom above its competing phases of other formulas, and is taken as level with them for the chemical potentials, which is a convention: setting them by the host and some of those phases could move a heat by many times that much.", "With the La on Ca, relaxing moves the nearest atoms: 1 Ga by 0.02 Å outwards; 18 Zn by 0.03 Å outwards on average. The La stays on the site, and as nearest neighbours has 1 Ga at 3.09 Å and 18 Zn at 3.19 to 3.42 Å. By the cell's stress and the host's bulk modulus, each atom of La would swell the crystal by 4.8 Å³, or 30% of a mean atom's volume. This state has no moments, and no run started with one on the solute.", "On Ga the La would change the volume by +22.8 Å³, ends 0.54 Å off the site, and has 12 Zn at 3.02 to 3.24 Å, 1 Ga at 3.02 Å and 1 Ca at 3.11 Å. On Zn2 it would change the volume by +31.2 Å³, ends 0.72 Å off the site, and has 8 Zn at 2.80 to 3.22 Å, 2 Ga at 2.98 to 3.03 Å and 1 Ca at 3.14 Å. On Zn3 it would change the volume by +28.1 Å³, ends 0.59 Å off the site, and has 8 Zn at 2.88 to 3.13 Å, 1 Ca at 3.03 Å and 1 Ga at 3.22 Å. On Zn1 it would change the volume by +35.7 Å³, ends 0.84 Å off the site, and has 8 Zn at 2.80 to 3.10 Å and 2 Ga at 2.82 to 3.35 Å.", "No site between the atoms was calculated. Each cell was relaxed again after the La had been pushed 0.3 Å off its place, so that no symmetry could hold it. That lowered the cell's energy by 0.23 eV for the lone La on Zn2 and 0.47 eV for the lone La on Zn1, and the results above are for those forms. A lower form may still have been missed. Zero-point motion and the entropy of vibrations are left out."]}, "run_times": {"this_property": ["Choice of a supercell: 2 s on 16 vCPUs (Intel Xeon).", "r²SCAN single point, 10 runs: from 16 s (19 atoms, 500 k-points) to 11 min (76 atoms, 5×5×5 k-mesh) on 16 vCPUs, summing to 40 min.", "r²SCAN relaxation in a fixed cell, 17 runs (76 atoms, 3×3×3 k-mesh): from 71 s (4 steps) to 4.3 min (8 steps) on 16 vCPUs (Intel Xeon), summing to 46 min.", "Together these used 23 vCPU-hours.", "Its runs, timed or not, include those on the perfect crystal, but not any shared ones behind its elements' energies and its competing phases."]}}